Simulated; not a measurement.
{"formula": "Li7IrO6", "space_group": "R3", "property": "magnetic ordering temperature, exchange couplings and magnons", "method": {"name": "r²SCAN linear response, with a classical Monte Carlo", "program": "The DFT code and UppASD 6.0.2"}, "notes": ["These values belong to the calculated collinear order, which may well not be the real one, and another order would have others.", "The spins are turned slightly, with all the electrons free to relax, and the energy is mapped on E = −Σ J e·e over pairs of unit vectors, so a positive J favours parallel spins.", "The model leaves out anisotropy, which can hold a collinear order against a small gain.", "The Curie–Weiss temperature is much rougher than an ordering temperature, and can have the wrong sign where couplings compete.", "A coupling's neighbours are the number of such pairs that an atom of its first site has, on average.", "With the same couplings, quantum spins S would have mean-field and Curie–Weiss temperatures (S + 1)/S times as large as these classical ones.", "An element's sites are numbered as they come in the structure.", "The values leave out spin–orbit coupling.", "The remaining notes are on the crystal's structure and ground state.", "The magnetic orders were compared without spin–orbit coupling, which is strong on Ir, and can change which is lowest.", "r²SCAN can choose the wrong magnetic order, or give one to a crystal that really has none."], "caution": "Some of these results are doubtful; see the notes after them.", "structure": {"cell": {"a": 5.52, "c": 14.197}, "sites": [["Li", "3a", 0, 0, 0], ["Li", "9b", 0.0102, 0.6229, 0.4564], ["Li", "9b", 0.0116, 0.2848, 0.5682], ["Ir", "3a", 0, 0, 0.3461], ["O", "9b", 0.0461, 0.3743, 0.0944], ["O", "9b", 0.0528, 0.7007, 0.9317]], "relaxed_in": "r²SCAN", "starting_structure": "a calculated one from the Open Quantum Materials Database"}, "values": {"neel_temperature_K": null, "mean_field_temperature_K": null, "curie_weiss_temperature_K": -24, "model_keeps_the_order": false, "magnon_bandwidth_meV": null, "mean_spins_with_what_they_induce_μB": {"Ir": 1.93}, "chief_couplings": [{"pair": "Ir–Ir", "distance_Å": 5.52, "neighbours": 4, "spins": "half opposed", "J_meV": 2.19}, {"pair": "Ir–Ir", "distance_Å": 5.52, "neighbours": 2, "spins": "opposed", "J_meV": -1.66}, {"pair": "Ir–Ir", "distance_Å": 5.71, "neighbours": 2, "spins": "opposed", "J_meV": -4.01}, {"pair": "Ir–Ir", "distance_Å": 5.71, "neighbours": 2, "spins": "opposed", "J_meV": -2.32}, {"pair": "Ir–Ir", "distance_Å": 5.71, "neighbours": 2, "spins": "parallel", "J_meV": 0.58}, {"pair": "Ir–Ir", "distance_Å": 7.94, "neighbours": 4, "spins": "parallel", "J_meV": 0.05}, {"pair": "Ir–Ir", "distance_Å": 7.94, "neighbours": 2, "spins": "parallel", "J_meV": -0.04}]}, "ground_state": {"method": "r²SCAN", "program": "dft", "energy_above_hull_meV_per_atom": 34, "magnetic_order": "antiferromagnetic"}, "notes_on_the_results": {"notes": ["In this calculation it is an insulator, with a gap of 0.37 eV. That is judged on a k-mesh, between whose points so narrow a gap may close. The moments on O1 (0.20 μB) and O2 (0.18 μB) count as induced, and not as spins. Induced moments are by Hirshfeld's partitioning.", "All of one atom's couplings add up to: Ir +17.9 meV. In such a sum each counts as positive where it favours this order. The model fades them out between 7 and 14 Å, and each sum is of the faded ones, though the chief couplings are given whole. Pairs that the crystal's symmetry relates have different couplings in this order, which no Heisenberg model on a rigid lattice would give. One cause may be that the order strains the cell, so that the pairs' lengths differ from those listed by up to 0.10 Å. The couplings are therefore averaged, and then add up to: Ir +2.22 meV. In the model, parallel spins lie 4.2 meV per spin above this order, with the structure held.", "Cooled in UppASD, the model ends in another collinear order, 7.3 meV per spin below this order. That gain is 86.8% of the cooled state's energy. In that state the Ir–Ir pairs at 5.52 Å that are opposed in this order have a mean cosine of +1.00, and the Ir–Ir pairs at 5.71 Å that are parallel in this order have a mean cosine of −1.00. That is for the averaged couplings. With those that were calculated, a small turn lowers this order's energy.", "In a classical Monte Carlo (UppASD) the cooled state orders at 51 K, against 65 K in mean field. Since that state isn't the collinear order that was calculated, neither of its temperatures is given as a value. Couplings from small turns may not hold so far from the calculated order, so they suggest only that turning some spins would lower it.", "The response is on a k-mesh of 108 points, with a smearing of 0.05 eV.", "The remaining notes are on the crystal's structure and ground state.", "In its magnetic order, a distortion strains the crystal by up to 1.8% and shifts atoms by up to 0.07 Å, which is averaged out in the structure that is given.", "Without a U, the gap in r²SCAN of a compound with moments on an open d shell can be several times too narrow.", "By the formula's charges, its Ir has four 5d electrons, and in an octahedron spin–orbit coupling usually leaves such an ion with no moment (J = 0). So the real crystal may well have no moments on Ir, and no order of them. In our tests K₂OsBr₆ and Ba₂YIrO₆ kept their moments even with the coupling, though both are really non-magnetic (Warzanowski et al., doi:10.1103/PhysRevB.108.125120, 2023; and Hammerath et al., arXiv:1707.06027, 2017)."]}, "run_times": {"this_property": ["r²SCAN single point (28 atoms, 64 k-points, spin-polarised, light settings): 21 s on 16 vCPUs (Intel Xeon).", "r²SCAN single point with exchange couplings (28 atoms, 108 k-points, spin-polarised): 6.3 min on 16 vCPUs (Intel Xeon).", "UppASD, classical Heisenberg Monte Carlo temperature scan with the model's ground state (2 spins and 84 couplings per cell, supercells of some thousands of spins): 80 s on 2 vCPUs (AMD EPYC).", "Together these used 1.8 vCPU-hours."]}}